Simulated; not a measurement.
{"material": "amorphous SiO₂/largely crystalline HfO₂ with an oxide layer of 75% Pr and 25% P", "family": "dipole layers between amorphous silica and largely crystalline hafnia", "design": {"dopant": "Pr", "codopant": "P", "share": 25}, "added_cations_1e14_per_cm2": {"P": 1.81, "Pr": 5.44}, "method": "Learned potentials made this structure. NEP89 quenched the two films, and PET-MAD relaxed them, and then, with every mass set to 25 u, melted the middle of the stack at 5000 K, held it at 3200 K for 4.5 ps, cooled it to 1400 K in 9 ps and then to 100 K, and relaxed it. r²SCAN in our DFT code at 500 eV (PAW, Γ point, dipole correction) then relaxed it for up to 12 steps, towards 0.12 eV/Å. Atoms tagged 0 stayed where the potentials put them, and those tagged 2 moved as one body. The undoped stacks' and crystalline oxides' values were calculated beforehand in our DFT code, with the same PAW files. A threshold shift is the vacuum step of a blank, which is the same stack with a layer of HfO₂, less this stack's. The learned potential is poor for open 4f shells, so it melted La in place of Pr, and only the DFT relaxation tells the two apart. There Pr is trivalent, with its 4f electrons held in the core, so their levels are left out of the gap. In trials with P alone, no chain of bonds joined the silica to the hafnia in 3 of 16 cells. The shift of such a cell is that of two separate faces with the oxide between them, and not of a bonded gate stack.", "check_against_measurements": "This method missed its check: for six elements, differences between mean shifts were 0.32 V off, where 0.25 was allowed and predicting no change gives 0.44. That supports a large change's direction, and not its size. The other quantities are unchecked. No measured shift was compared for P. No measured shift was compared for Pr.", "limits": "There is no silicon channel, gate metal or fixed charge, and the layer was put at the interface by hand. The potentials have no explicit long-range electrostatics. PET-MAD's energies favour large dipoles more than r²SCAN's do, so it probably exaggerates differences between layers. The slab's free faces can set its gap. The melt's height is fixed by an assumed volume for each oxide, which the added thickness mostly repeats.", "note": "This is one small glass. Its step scatters from glass to glass by 0.6 to 1.2 V, depending on the layer, so only the mean of many is a prediction. A state's shares are as our DFT code divides it among the atoms, and another division would give other shares.", "caution": "Some of these results are doubtful; see the notes after them.", "zero_of_the_shifts": "The blank only adds HfO₂ to HfO₂, which should shift nothing, yet its vacuum step lies 0.26 ± 0.05 V from that of the stack with no layer, for an unknown cause. So the zero of these shifts is unsure by about that much, and those from the blank were mostly more negative than the measured ones.", "threshold_shift_of_all_cells_V": {"mean": -0.484, "standard_error": 0.085, "cells": 127, "mean_from_the_stack_with_no_layer": -0.223}, "r2SCAN": {"vacuum_step_hafnia_less_silica_eV": -1.146, "slab_gap_eV": 3.4, "highest_filled_state_shares": {"O": 0.95, "Si": 0.04, "Hf": 0.0, "P": 0.0, "Pr": 0.01}, "lowest_empty_state_shares": {"O": 0.47, "Si": 0.0, "Hf": 0.53, "P": 0.0, "Pr": 0.0}, "threshold_shift_V": -0.529, "largest_force_left_eV_per_angstrom": 0.114, "dopants": {"P": {"effective_coordination_number": 3.97, "oxygen_bond_angstrom": 1.543, "share_of_its_oxygens_on_Si": 0.0, "share_of_its_oxygens_on_Hf": 0.5}, "Pr": {"effective_coordination_number": 5.32, "oxygen_bond_angstrom": 2.411, "share_of_its_oxygens_on_Si": 0.52, "share_of_its_oxygens_on_Hf": 0.3}}, "Si_O_Si_bridges": 42, "oxygens_on_one_Si": 12, "O_O_bonds": 0}, "structure_from_the_learned_potentials": {"cell_angstrom": [10.5, 10.5, 30.0], "elements": "O O O Si O O O Si Si Si O O O O Si O O O O O O O O O O Si Si O O O Si Si O Si O O Si O O O Si Si Si O Si O O Si O O O O O O O O Si O Si O O Si Si O Si O Si Si O Si O O O Hf O O Hf O O Hf O O O Hf O O Hf Hf Hf O O Hf Hf O O O Hf Hf O O O O O O O Hf O Hf Hf Hf O O O O O O O Hf O O Hf O O Hf O Hf O O O Hf Hf O Hf O O O O O O O O Hf Hf O O P O Pr Pr O O O Pr O Pr O O O Pr O O O P O O Pr", "tags": "1001110110101101100000101001101011100010000010100111001000101100001101112212211111121222211122112122221221111212122211112211211111112121122221211111111111111111111111", "positions_angstrom": [[4.479, 4.053, 10.453], [8.244, 7.063, 5.23], [1.873, 1.411, 7.049], [4.681, 7.342, 15.253], [2.824, 5.628, 12.636], [2.321, 6.239, 10.227], [1.326, 9.439, 7.318], [7.31, 6.57, 12.233], [0.242, 3.082, 9.454], [7.905, 9.722, 8.525], [8.102, 1.548, 13.862], [9.821, 8.393, 6.508], [8.627, 5.644, 12.382], [2.307, 4.811, 15.012], [4.308, 3.884, 6.438], [3.918, 8.414, 14.39], [3.949, 3.466, 13.461], [9.495, 9.501, 8.855], [7.973, 9.884, 5.314], [5.726, 4.216, 5.715], [7.394, 2.097, 5.582], [3.8, 10.243, 7.543], [2.924, 0.355, 12.137], [7.485, 3.846, 7.631], [7.152, 5.177, 9.638], [7.238, 3.66, 6.018], [0.405, 1.994, 6.798], [0.135, 2.432, 10.919], [5.995, 5.672, 11.855], [1.698, 5.361, 7.785], [6.699, 9.339, 11.244], [2.68, 9.256, 8.166], [1.903, 3.472, 9.423], [3.488, 9.68, 11.179], [6.663, 3.151, 11.456], [7.784, 0.582, 7.644], [1.443, 4.853, 6.254], [3.001, 4.612, 5.744], [7.147, 7.349, 13.623], [8.394, 4.509, 5.24], [8.338, 4.94, 8.489], [3.43, 1.327, 7.439], [1.965, 6.646, 8.724], [0.536, 7.417, 8.781], [7.561, 7.934, 15.065], [4.382, 4.26, 8.042], [9.607, 4.306, 9.409], [0.031, 8.687, 7.911], [7.431, 8.528, 7.487], [2.694, 9.693, 9.742], [5.108, 9.685, 11.281], [7.426, 10.157, 12.429], [0.649, 3.451, 6.162], [0.347, 5.81, 5.451], [7.067, 9.986, 9.819], [4.195, 2.248, 6.351], [9.213, 5.822, 5.766], [9.158, 5.789, 7.393], [6.063, 4.481, 10.755], [9.852, 1.128, 5.918], [3.107, 8.221, 11.801], [3.55, 4.967, 13.96], [8.248, 0.815, 6.091], [3.086, 7.684, 8.105], [8.273, 8.459, 6.071], [10.147, 2.132, 8.194], [2.251, 6.847, 11.742], [3.568, 3.476, 9.246], [3.798, 1.894, 8.911], [8.566, 10.491, 13.644], [0.851, 7.283, 12.39], [7.225, 7.814, 11.159], [9.079, 1.049, 22.494], [5.156, 9.885, 23.195], [7.019, 2.832, 17.344], [3.882, 2.743, 24.393], [5.355, 6.206, 22.882], [7.979, 9.593, 20.112], [9.35, 7.894, 21.98], [2.609, 4.777, 20.645], [1.25, 6.174, 20.92], [8.757, 0.423, 17.573], [3.147, 2.671, 19.947], [2.775, 7.768, 24.139], [5.772, 2.545, 20.758], [0.987, 4.419, 22.7], [5.249, 2.672, 22.852], [7.709, 1.006, 24.031], [0.318, 6.415, 22.682], [3.118, 7.592, 18.791], [9.65, 4.002, 17.107], [4.77, 2.712, 18.769], [2.535, 4.422, 24.002], [3.336, 9.723, 24.588], [8.755, 3.908, 22.139], [7.036, 6.8, 21.816], [10.417, 2.617, 22.959], [1.653, 1.211, 19.945], [5.954, 8.154, 23.684], [6.804, 5.993, 24.38], [3.741, 4.326, 22.357], [6.27, 4.391, 22.475], [3.866, 6.899, 16.618], [8.669, 9.527, 23.993], [1.081, 8.363, 23.23], [6.62, 0.61, 20.356], [8.263, 5.569, 19.499], [1.884, 7.763, 17.135], [8.994, 2.292, 18.006], [7.93, 7.627, 23.554], [4.544, 1.005, 15.352], [9.078, 2.676, 24.512], [2.1, 1.587, 15.177], [1.404, 2.752, 24.565], [1.506, 6.177, 24.443], [1.059, 0.76, 23.024], [2.804, 10.018, 20.266], [7.552, 7.583, 20.026], [0.812, 9.149, 17.942], [2.946, 4.808, 18.621], [10.166, 9.856, 22.431], [3.809, 7.796, 22.481], [1.219, 7.72, 15.244], [9.061, 5.969, 17.5], [6.093, 0.063, 24.77], [4.576, 6.052, 18.42], [3.267, 1.82, 17.379], [7.105, 5.309, 16.9], [4.114, 6.151, 20.619], [3.895, 8.428, 20.409], [7.343, 4.051, 20.545], [8.872, 7.801, 18.466], [7.841, 4.319, 23.878], [8.145, 2.328, 19.813], [6.372, 0.944, 22.466], [5.521, 9.511, 21.127], [0.488, 1.873, 18.386], [6.603, 2.758, 24.361], [9.234, 6.052, 23.89], [3.759, 0.946, 22.517], [3.96, 6.034, 24.401], [9.659, 9.66, 18.749], [2.634, 1.142, 24.163], [0.797, 2.492, 21.109], [6.147, 7.826, 15.854], [3.204, 0.919, 16.09], [8.759, 7.005, 15.708], [8.872, 3.255, 12.245], [0.066, 6.032, 14.128], [0.595, 6.177, 17.364], [2.764, 9.986, 16.343], [6.54, 3.665, 15.019], [5.756, 1.927, 13.627], [5.53, 0.881, 18.811], [1.829, 2.45, 12.873], [5.738, 4.535, 19.337], [4.767, 5.889, 14.467], [4.936, 4.092, 16.984], [1.845, 9.386, 13.946], [8.089, 9.458, 14.843], [10.134, 10.389, 13.349], [5.777, 7.571, 19.207], [6.431, 3.992, 16.492], [0.146, 3.749, 13.565], [0.076, 10.272, 20.486], [1.596, 3.761, 16.939]]}, "structure_after_r2SCAN": {"cell_angstrom": [10.5, 10.5, 30.0], "elements": "O O O Si O O O Si Si Si O O O O Si O O O O O O O O O O Si Si O O O Si Si O Si O O Si O O O Si Si Si O Si O O Si O O O O O O O O Si O Si O O Si Si O Si O Si Si O Si O O O Hf O O Hf O O Hf O O O Hf O O Hf Hf Hf O O Hf Hf O O O Hf Hf O O O O O O O Hf O Hf Hf Hf O O O O O O O Hf O O Hf O O Hf O Hf O O O Hf Hf O Hf O O O O O O O O Hf Hf O O P O Pr Pr O O O Pr O Pr O O O Pr O O O P O O Pr", "tags": "1001110110101101100000101001101011100010000010100111001000101100001101112212211111121222211122112122221221111212122211112211211111112121122221211111111111111111111111", "positions_angstrom": [[4.413, 4.052, 10.45], [8.244, 7.063, 5.23], [1.873, 1.411, 7.049], [4.408, 7.442, 15.228], [2.536, 5.66, 12.676], [2.278, 6.242, 10.236], [1.326, 9.439, 7.318], [7.18, 6.546, 12.203], [0.215, 3.09, 9.457], [7.905, 9.722, 8.525], [7.832, 1.529, 13.871], [9.821, 8.393, 6.508], [8.442, 5.554, 12.424], [2.048, 4.833, 15.042], [4.308, 3.884, 6.438], [3.724, 8.538, 14.333], [3.713, 3.524, 13.451], [9.495, 9.501, 8.855], [7.973, 9.884, 5.314], [5.726, 4.216, 5.715], [7.394, 2.097, 5.582], [3.8, 10.243, 7.543], [2.92, 0.402, 12.137], [7.485, 3.846, 7.631], [7.138, 5.116, 9.66], [7.238, 3.66, 6.018], [0.405, 1.994, 6.798], [0.061, 2.462, 10.932], [5.85, 5.701, 11.796], [1.698, 5.361, 7.785], [6.61, 9.274, 11.197], [2.68, 9.256, 8.166], [1.875, 3.458, 9.427], [3.388, 9.667, 11.19], [6.524, 3.15, 11.537], [7.784, 0.582, 7.644], [1.443, 4.853, 6.254], [3.001, 4.612, 5.744], [6.933, 7.365, 13.554], [8.394, 4.509, 5.24], [8.338, 4.94, 8.489], [3.43, 1.327, 7.439], [1.965, 6.646, 8.724], [0.536, 7.417, 8.781], [7.316, 7.92, 15.01], [4.382, 4.26, 8.042], [9.612, 4.325, 9.386], [0.031, 8.687, 7.911], [7.431, 8.528, 7.487], [2.634, 9.712, 9.733], [4.999, 9.492, 11.189], [7.231, 10.125, 12.419], [0.649, 3.451, 6.162], [0.347, 5.81, 5.451], [7.046, 9.977, 9.814], [4.195, 2.248, 6.351], [9.213, 5.822, 5.766], [9.158, 5.789, 7.393], [5.993, 4.467, 10.763], [9.852, 1.128, 5.918], [2.819, 8.28, 11.839], [3.284, 5.011, 13.999], [8.248, 0.815, 6.091], [3.086, 7.684, 8.105], [8.273, 8.459, 6.071], [10.147, 2.132, 8.194], [2.017, 6.866, 11.73], [3.54, 3.472, 9.235], [3.798, 1.894, 8.911], [8.352, 10.488, 13.628], [0.563, 7.258, 12.265], [7.22, 7.776, 11.105], [8.373, 0.959, 22.417], [4.45, 9.795, 23.118], [6.541, 2.828, 17.35], [3.176, 2.653, 24.315], [4.649, 6.116, 22.805], [7.354, 9.508, 19.998], [8.644, 7.8, 21.871], [2.028, 4.737, 20.533], [0.661, 6.112, 20.886], [8.218, 0.364, 17.533], [2.533, 2.586, 19.913], [2.069, 7.678, 24.062], [5.147, 2.466, 20.684], [0.281, 4.329, 22.622], [4.543, 2.583, 22.775], [7.003, 0.916, 23.953], [-0.388, 6.325, 22.605], [2.531, 7.416, 18.739], [9.168, 3.917, 17.129], [4.157, 2.684, 18.715], [1.829, 4.332, 23.924], [2.63, 9.633, 24.51], [8.084, 3.834, 22.088], [6.345, 6.719, 21.748], [9.711, 2.527, 22.882], [1.046, 1.134, 19.936], [5.248, 8.064, 23.607], [6.098, 5.903, 24.302], [3.035, 4.236, 22.279], [5.564, 4.301, 22.398], [3.547, 7.035, 16.579], [7.963, 9.437, 23.915], [0.375, 8.274, 23.152], [5.993, 0.524, 20.272], [7.72, 5.466, 19.48], [1.408, 7.713, 17.042], [8.473, 2.21, 18.014], [7.224, 7.538, 23.476], [4.182, 1.047, 15.312], [8.372, 2.586, 24.435], [1.738, 1.553, 15.003], [0.698, 2.662, 24.487], [0.8, 6.087, 24.366], [0.353, 0.67, 22.947], [2.166, 9.887, 20.184], [7.009, 7.474, 19.985], [0.252, 9.066, 17.787], [2.451, 4.674, 18.51], [9.46, 9.766, 22.354], [3.103, 7.706, 22.404], [0.943, 7.725, 15.121], [8.608, 5.885, 17.446], [5.387, -0.027, 24.693], [4.067, 5.996, 18.323], [2.764, 1.876, 17.241], [6.659, 5.302, 16.857], [3.554, 6.053, 20.593], [3.27, 8.322, 20.344], [6.731, 3.964, 20.48], [8.368, 7.681, 18.435], [7.135, 4.229, 23.8], [7.549, 2.232, 19.786], [5.666, 0.854, 22.388], [4.858, 9.443, 21.054], [-0.015, 1.782, 18.335], [5.897, 2.668, 24.283], [8.528, 5.962, 23.812], [3.053, 0.856, 22.439], [3.254, 5.944, 24.324], [9.107, 9.55, 18.659], [1.928, 1.052, 24.086], [0.092, 2.385, 21.044], [5.903, 7.886, 15.797], [2.818, 0.937, 15.985], [8.456, 6.916, 15.641], [8.738, 3.13, 12.294], [-0.193, 6.019, 14.06], [0.159, 6.082, 17.187], [2.359, 10.018, 16.257], [6.173, 3.627, 15.005], [5.482, 1.925, 13.607], [4.931, 0.848, 18.72], [1.683, 2.504, 12.83], [5.169, 4.474, 19.272], [4.488, 5.968, 14.469], [4.485, 4.101, 16.897], [1.601, 9.426, 13.87], [7.95, 9.413, 14.815], [9.913, 10.479, 13.276], [5.237, 7.471, 19.155], [5.986, 3.975, 16.465], [-0.072, 3.7, 13.681], [-0.548, 10.155, 20.419], [1.058, 3.683, 16.803]]}, "notes_on_the_results": {"known_limit": "Where our DFT code holds a lanthanide's 4f shell in the core, it uses pslibrary's PAW files with an added f projector. That projector was set by agreement with VASP, so a repeat in VASP isn't wholly independent. "}, "run_times": ["melt and quench of 2 cells with the learned potential PET-MAD, 64 runs (166 atoms): 2,110 to 5,185 s each on 4 vCPUs (AMD EPYC, Intel Xeon).", "r²SCAN relaxation in our DFT code, 127 runs (166 atoms): 153 to 1,042 s each on 16 vCPUs (AMD EPYC, Intel Xeon).", "HSE06 single point in our DFT code, 4 runs (166 atoms): 473 to 722 s each on 16 vCPUs (AMD EPYC)."]}